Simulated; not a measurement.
{"formula": "Sm2MnTiO6", "space_group": "P2_1/c", "property": "infrared spectrum", "method": {"name": "r²SCAN+U (U = 1.7 eV on Mn and 1.4 eV on Ti), from the harmonic vibrations at Γ and the Born charges, with those charges from Berry phases, and with the electronic permittivity in HSE06", "program": "our DFT code", "known_error": "In our tests of r²SCAN on 200 measured infrared and Raman lines of 41 crystals, half of the frequencies were within 1.6% and nine in ten within 7%, soft ones worst, but no intensity was compared with a measurement; none of those tests used our PAW files with 4f in the core or was on a magnet."}, "notes": ["In our tests HSE06's electronic permittivity was 5% below the measured one in MnO, and 7 to 25% below PBEsol+U's in four oxides.", "By symmetry, the optical modes are 12Ag + 12Bg, seen in Raman spectra alone; and 17Au + 16Bu, seen in infrared spectra alone.", "Only a few kinds of bond are examined in naming a mode's motion, so it may also stretch others.", "The magnetic order has less symmetry than the atoms, and the modes are averaged over its domains, so any splitting that it causes is left out.", "The lines are at their harmonic, transverse frequencies. Stability away from Γ wasn't calculated. Intensities are areas, averaged over directions and for a mole of the formula as it's written. A relative one has the largest as 100, and is null where symmetry forbids the line. Brackets give the direction of the field that is absorbed. Only the main shares of the kinetic energy are given.", "The remaining notes are on the crystal's structure and ground state.", "Sm is calculated as trivalent, with its 4f electrons held in the core, so their moment and levels are left out. Its PAW file is pslibrary's, regenerated with an added f projector that was set by agreement with VASP.", "Sm's empty 4f level may really lie below the conduction band, and narrow the gap.", "In our tests on oxides of divalent Mn or Ni, the gap in r²SCAN with a U was mostly too narrow, by up to 1.8 eV.", "r²SCAN+U can choose the wrong magnetic order, or give one to a crystal that really has none."], "values": {"infrared_active_lines": 33, "strongest_line_cm-1": 349, "its_intensity_km_per_mol": 1458, "total_intensity_km_per_mol": 11279, "highest_polar_longitudinal_frequency_cm-1": 681, "lines": [{"frequency_cm-1": 81, "symmetry": "Au (∥ b)", "relative_intensity": 0, "raman_active": false, "kinetic_energy": "Sm 78%"}, {"frequency_cm-1": 96, "symmetry": "Au (∥ b)", "relative_intensity": 0, "raman_active": false, "kinetic_energy": "Sm 83%"}, {"frequency_cm-1": 105, "symmetry": "Bu (⊥ b)", "relative_intensity": 1, "raman_active": false, "kinetic_energy": "Sm 81%"}, {"frequency_cm-1": 108, "symmetry": "Bg", "relative_intensity": null, "raman_active": true, "kinetic_energy": "Sm 93%"}, {"frequency_cm-1": 109, "symmetry": "Ag", "relative_intensity": null, "raman_active": true, "kinetic_energy": "Sm 94%"}, {"frequency_cm-1": 127, "symmetry": "Ag", "relative_intensity": null, "raman_active": true, "kinetic_energy": "Sm 95%"}, {"frequency_cm-1": 133, "symmetry": "Ag", "relative_intensity": null, "raman_active": true, "kinetic_energy": "Sm 84%, O 16%"}, {"frequency_cm-1": 141, "symmetry": "Bg", "relative_intensity": null, "raman_active": true, "kinetic_energy": "Sm 84%, O 16%"}, {"frequency_cm-1": 153, "symmetry": "Bu (⊥ b)", "relative_intensity": 35, "raman_active": false, "kinetic_energy": "O 52%, Mn 24%, Ti 15%"}, {"frequency_cm-1": 154, "symmetry": "Au (∥ b)", "relative_intensity": 0, "raman_active": false, "kinetic_energy": "Mn 51%, O 25%"}, {"frequency_cm-1": 156, "symmetry": "Bu (⊥ b)", "relative_intensity": 10, "raman_active": false, "kinetic_energy": "Mn 50%, Sm 23%"}, {"frequency_cm-1": 162, "symmetry": "Bg", "relative_intensity": null, "raman_active": true, "kinetic_energy": "Sm 97%"}, {"frequency_cm-1": 172, "symmetry": "Bu (⊥ b)", "relative_intensity": 35, "raman_active": false, "kinetic_energy": "O 38%, Sm 32%, Mn 23%"}, {"frequency_cm-1": 176, "symmetry": "Au (∥ b)", "relative_intensity": 0, "raman_active": false, "kinetic_energy": "Mn 64%"}, {"frequency_cm-1": 196, "symmetry": "Au (∥ b)", "relative_intensity": 2, "raman_active": false, "kinetic_energy": "Mn 48%, Sm 22%, Ti 20%"}, {"frequency_cm-1": 205, "symmetry": "Au (∥ b)", "relative_intensity": 48, "raman_active": false, "kinetic_energy": "O 59%, Mn 28%"}, {"frequency_cm-1": 217, "symmetry": "Bu (⊥ b)", "relative_intensity": 74, "raman_active": false, "kinetic_energy": "Mn 61%, O 36%"}, {"frequency_cm-1": 222, "symmetry": "Au (∥ b)", "relative_intensity": 38, "raman_active": false, "kinetic_energy": "O 60%, Mn 23%, Ti 15%"}, {"frequency_cm-1": 227, "symmetry": "Bg", "relative_intensity": null, "raman_active": true, "kinetic_energy": "O 86%"}, {"frequency_cm-1": 234, "symmetry": "Bu (⊥ b)", "relative_intensity": 37, "raman_active": false, "kinetic_energy": "Mn 69%, O 21%"}, {"frequency_cm-1": 244, "symmetry": "Ag", "relative_intensity": null, "raman_active": true, "kinetic_energy": "O 83%, Sm 17%"}, {"frequency_cm-1": 268, "symmetry": "Bu (⊥ b)", "relative_intensity": 2, "raman_active": false, "kinetic_energy": "Ti 35%, O 34%, Mn 20%"}, {"frequency_cm-1": 270, "symmetry": "Au (∥ b)", "relative_intensity": 39, "raman_active": false, "kinetic_energy": "O 41%, Mn 38%, Ti 18%"}, {"frequency_cm-1": 284, "symmetry": "Ag", "relative_intensity": null, "raman_active": true, "kinetic_energy": "O 94%"}, {"frequency_cm-1": 285, "symmetry": "Bg", "relative_intensity": null, "raman_active": true, "kinetic_energy": "O 98%"}, {"frequency_cm-1": 297, "symmetry": "Au (∥ b)", "relative_intensity": 0, "raman_active": false, "kinetic_energy": "O 66%, Ti 23%"}, {"frequency_cm-1": 308, "symmetry": "Bg", "relative_intensity": null, "raman_active": true, "kinetic_energy": "O 95%"}, {"frequency_cm-1": 320, "symmetry": "Bu (⊥ b)", "relative_intensity": 2, "raman_active": false, "kinetic_energy": "O 77%, Ti 16%"}, {"frequency_cm-1": 328, "symmetry": "Au (∥ b)", "relative_intensity": 8, "raman_active": false, "kinetic_energy": "O 71%, Ti 17%"}, {"frequency_cm-1": 334, "symmetry": "Bu (⊥ b)", "relative_intensity": 20, "raman_active": false, "kinetic_energy": "O 66%, Ti 25%"}, {"frequency_cm-1": 338, "symmetry": "Ag", "relative_intensity": null, "raman_active": true, "kinetic_energy": "O 99%"}, {"frequency_cm-1": 349, "symmetry": "Bu (⊥ b)", "relative_intensity": 100, "raman_active": false, "kinetic_energy": "O 54%, Ti 39%", "motion": "stretches Ti–O"}, {"frequency_cm-1": 354, "symmetry": "Au (∥ b)", "relative_intensity": 58, "raman_active": false, "kinetic_energy": "Ti 59%, O 35%"}, {"frequency_cm-1": 363, "symmetry": "Au (∥ b)", "relative_intensity": 16, "raman_active": false, "kinetic_energy": "O 65%, Ti 25%"}, {"frequency_cm-1": 378, "symmetry": "Bu (⊥ b)", "relative_intensity": 59, "raman_active": false, "kinetic_energy": "Ti 61%, O 25%"}, {"frequency_cm-1": 393, "symmetry": "Bu (⊥ b)", "relative_intensity": 65, "raman_active": false, "kinetic_energy": "O 65%, Ti 30%"}, {"frequency_cm-1": 397, "symmetry": "Bg", "relative_intensity": null, "raman_active": true, "kinetic_energy": "O 98%"}, {"frequency_cm-1": 401, "symmetry": "Ag", "relative_intensity": null, "raman_active": true, "kinetic_energy": "O 99%"}, {"frequency_cm-1": 421, "symmetry": "Ag", "relative_intensity": null, "raman_active": true, "kinetic_energy": "O 99%"}, {"frequency_cm-1": 426, "symmetry": "Au (∥ b)", "relative_intensity": 47, "raman_active": false, "kinetic_energy": "O 62%, Ti 32%"}, {"frequency_cm-1": 442, "symmetry": "Bg", "relative_intensity": null, "raman_active": true, "kinetic_energy": "O 100%"}, {"frequency_cm-1": 448, "symmetry": "Ag", "relative_intensity": null, "raman_active": true, "kinetic_energy": "O 100%"}, {"frequency_cm-1": 456, "symmetry": "Au (∥ b)", "relative_intensity": 0, "raman_active": false, "kinetic_energy": "O 97%"}, {"frequency_cm-1": 466, "symmetry": "Bu (⊥ b)", "relative_intensity": 10, "raman_active": false, "kinetic_energy": "O 87%", "motion": "stretches Ti–O"}, {"frequency_cm-1": 471, "symmetry": "Ag", "relative_intensity": null, "raman_active": true, "kinetic_energy": "O 100%", "motion": "stretches Ti–O"}, {"frequency_cm-1": 476, "symmetry": "Bg", "relative_intensity": null, "raman_active": true, "kinetic_energy": "O 99%"}, {"frequency_cm-1": 482, "symmetry": "Ag", "relative_intensity": null, "raman_active": true, "kinetic_energy": "O 100%"}, {"frequency_cm-1": 493, "symmetry": "Au (∥ b)", "relative_intensity": 5, "raman_active": false, "kinetic_energy": "O 96%", "motion": "stretches Ti–O"}, {"frequency_cm-1": 496, "symmetry": "Bu (⊥ b)", "relative_intensity": 7, "raman_active": false, "kinetic_energy": "O 98%"}, {"frequency_cm-1": 501, "symmetry": "Bu (⊥ b)", "relative_intensity": 26, "raman_active": false, "kinetic_energy": "O 97%", "motion": "stretches Ti–O"}, {"frequency_cm-1": 504, "symmetry": "Au (∥ b)", "relative_intensity": 8, "raman_active": false, "kinetic_energy": "O 95%", "motion": "stretches Ti–O"}, {"frequency_cm-1": 528, "symmetry": "Bu (⊥ b)", "relative_intensity": 19, "raman_active": false, "kinetic_energy": "O 93%"}, {"frequency_cm-1": 534, "symmetry": "Bg", "relative_intensity": null, "raman_active": true, "kinetic_energy": "O 100%"}, {"frequency_cm-1": 560, "symmetry": "Au (∥ b)", "relative_intensity": 1, "raman_active": false, "kinetic_energy": "O 72%, Ti 26%", "motion": "stretches Ti–O"}, {"frequency_cm-1": 590, "symmetry": "Bg", "relative_intensity": null, "raman_active": true, "kinetic_energy": "O 98%", "motion": "stretches Ti–O"}, {"frequency_cm-1": 665, "symmetry": "Bg", "relative_intensity": null, "raman_active": true, "kinetic_energy": "O 99%", "motion": "stretches Ti–O"}, {"frequency_cm-1": 670, "symmetry": "Ag", "relative_intensity": null, "raman_active": true, "kinetic_energy": "O 100%", "motion": "stretches Ti–O"}]}, "structure": {"cell": {"a": 5.429, "b": 5.737, "c": 9.486, "beta": 124.56}, "sites": [["Sm", "4e", 0.2307, 0.0645, 0.7482], ["Mn", "2a", 0, 0, 0], ["Ti", "2d", 0.5, 0, 0.5], ["O", "4e", 0.1539, 0.1846, 0.447], ["O", "4e", 0.2577, 0.7108, 0.4389], ["O", "4e", 0.3722, 0.0416, 0.2617]], "relaxed_in": "r²SCAN+U (U = 1.7 eV on Mn and 1.4 eV on Ti)", "starting_structure": "a measured one from the Crystallography Open Database"}, "ground_state": {"method": "r²SCAN+U", "program": "our DFT code", "energy_above_hull_meV_per_atom": 0, "magnetic_order_without_4f_moments": "antiferromagnetic"}, "notes_on_the_results": {"notes": ["The Born charges, as means over directions and each element's atoms, are 3.99 for Sm, 2.59 for Mn, 5.53 for Ti and −2.68 for O. A line's dipole needn't follow from the mean Born charges, since their principal values run from −3.84 to −1.84 for O."]}, "run_times": {"this_property": ["Our DFT code, r²SCAN+U finite-difference Γ-point phonons with their ground state (40 atoms, 36 k-points, spin-polarised): 98 min on 16 vCPUs (AMD EPYC).", "Our DFT code, r²SCAN+U single point with Berry-phase polarisation, 61 runs (40 atoms, 72 k-points, spin-polarised): 41 s to 4.0 min each on 16 vCPUs, summing to 1.8 h.", "Our DFT code, HSE06 single point (40 atoms, 12 k-points, spin-polarised): 11 min on 16 vCPUs (AMD EPYC).", "Our DFT code, HSE06 DFPT permittivity and Born charges with their ground state (40 atoms, 12 k-points, spin-polarised): 34 min on 32 vCPUs (AMD EPYC).", "Together these used 76 vCPU-hours."]}}